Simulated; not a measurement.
{"formula": "Sr3Ir4Sn4", "space_group": "I-43m", "property": "surface energy and work function", "of": {"face": "(1 1 0)", "terminations": ["SrIr2Sn2, with Ir at 1.43 Å beneath it as cut", "Ir, with Sn at 0.78 Å beneath it as cut"]}, "method": {"name": "r²SCAN on a slab", "program": "dft", "known_error": "In our r²SCAN tests, work functions were 0.2 eV too low on average and up to 0.7 (37 faces of 16 crystals), and five elements' mean surface energies within 21% of measurement; compounds' are untested."}, "notes": ["The surface stress is rough: in our test on one face of a metal, it went from 0.8 to 1.9 N/m with the mesh and the thickness.", "The slab's two sides differ, so its energy and stress are their means, and any pair of numbers is in the order of the terminations.", "The slab is bare and stoichiometric. A learned potential (PET-OMat) chose its cut and starting positions, from which r²SCAN relaxed it, with its middle held. A reconstruction may have been missed, and no other thickness was tried.", "The values leave out spin–orbit coupling."], "structure": {"cell": {"a": 8.113}, "sites": [["Sr", "6b", 0, 0.5, 0.5], ["Ir", "8c", 0.1248, 0.1248, 0.1248], ["Sn", "8c", 0.3074, 0.3074, 0.3074]], "relaxed_in": "r²SCAN", "starting_structure": "a calculated one from the Materials Project", "slab": {"atoms": 22, "thickness_A": 11.5, "surface_cell": {"a": 7.03, "b": 7.03, "gamma": 109.5}}}, "values": {"mean_surface_energy_J_per_m2": 1.13, "work_function_eV": [3.53, 3.81], "mean_tensile_surface_stress_averaged_over_directions_N_per_m": 0.8, "outer_atoms_move_out_from_slab_middle_A": [{"Sr": 0.23, "Ir": -0.26, "Sn": 0.05}, {"Ir": -0.39}]}, "ground_state": {"method": "r²SCAN", "program": "dft", "energy_above_hull_meV_per_atom": 0, "magnetic_order": "none"}, "notes_on_the_results": {"notes": ["The cut breaks 12.9 Sr–Sn (3.33 to 3.86 Å), 8.6 Ir–Sn (2.69 Å), 6.4 Ir–Ir (2.86 Å), 6.4 Sr–Ir (3.36 Å) and 4.3 Sr–Sr (4.06 Å) bonds per nm², for the two new faces together.", "Another cut of this face gives 1.12 J/m²."]}, "run_times": {"this_property": ["The learned potential PET-OMat, first guess at the structure, which DFT may not use (11 atoms): 8 s on 4 vCPUs (Intel Xeon).", "The learned potential PET-OMat, screening and relaxations of candidate slabs, 3 runs (at most 112 atoms): from 39 s (1 face) to 3.2 min (8 faces) on 16 vCPUs, summing to 4.8 min.", "r²SCAN relaxation in a fixed cell, 6 runs (cell with vacuum): from 44 s (22 atoms, 36 k-points, 5 steps) to 5.0 min (66 atoms, 15 k-points, 5 steps) on 16 vCPUs (AMD EPYC), summing to 15 min.", "r²SCAN single point, 7 runs: from 43 s (22 atoms, 64 k-points, cell with vacuum) to 4.2 min (66 atoms, 28 k-points, cell with vacuum) on 16 vCPUs (AMD EPYC), summing to 13 min.", "r²SCAN single point, 3 runs (11 atoms): from 2.0 min (800 k-points) to 2.3 min (768 k-points) on 4 vCPUs (AMD EPYC), summing to 6.5 min.", "Together these used 9.2 vCPU-hours.", "These runs were for 6 cuts of its faces together."]}}